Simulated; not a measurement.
{"film": "amorphous LaAlO₃", "gas": "NH₃", "bond": "La–O", "reaction": "La–O + NH₃ → La–NH₂ + H–O", "method": "Plane-wave PAW DFT in VASP 6.6.1, at Γ, in fixed periodic cells with one molecule and no spin. The learned potential PET-MAD, with D3(BJ), proposed paths from each bond's roomiest sides, chose the bonds that DFT repeats, and chose the optimiser's steps. r²SCAN+rVV10 converged every minimum and saddle on its own forces at 400 eV, and relaxed down both sides of each saddle. Vibrations, and the energies that an outcome or a doubt quotes, are also at those settings. The other energies are single points at those structures, at 600 eV and with harder PAW datasets for most non-metals, in r²SCAN+rVV10, r²SCAN, rev-vdW-DF2 and PBE0-D3(BJ), of which the last three may prefer other structures. The top and the products were also tried as a triplet and with opposed spins, in r²SCAN+rVV10.", "cells": "The film is modelled by 6 periodic cells, with no surface, which were chosen from 8 for a low energy and a wide gap. First the learned potential PET-MAD-S 1.6 quenched them from the melt at a median of about 60 K/ps, with springs to keep hot anions from pairing. r²SCAN, in an earlier build of our DFT code, then aged each by keeping whichever of over 100 local disturbances lowered it, and r²SCAN+rVV10 relaxed it to zero stress. This record uses 3 of them, with their atoms relaxed again in VASP.", "atoms_in_a_cell": {"Al": 21, "La": 21, "O": 63}, "check_against_measurements": "These reactions missed our check against the literature, which is thin, and covers only H₂O and H₂ at Si–O, Ge–O, Si–Si and Si–N. With zero-point energies, r²SCAN+rVV10's lowest energies of reaction were 0.5 to 1.6 eV under four measured enthalpies, in silica, a sodium silicate and amorphous silicon, with one sign right. That mean error of 1.1 eV, or 530% of their size, misses both our first mark of 35% and the looser 0.3 eV that replaced it. Looking afterwards, we found each measured value between our lowest and typical ones, so these quickly made cells' most strained bonds are probably weaker than those that such measurements see. Only two of three measured orders were right, as H₂ came out harder to free from silicon than from its nitride. Two barriers met their mark of 25% on average, which says little: H₂'s release from silicon was 36% too high, and SiO₂'s typical barrier for H₂O matched a value that a model only extrapolates from the growth of cracks.", "known_errors": "In 14 such reactions of small molecules, all four functionals put the top too low against CCSD(T), by 0.16 to 0.23 eV on average (12 to 18%). So their agreement doesn't bound the error, and a rate may be 10³ to 10⁴ times too high at 25 °C, though tunnelling would raise the true one. Their energies of reaction were 0.03 to 0.05 eV off (4 to 8%). At 26 bonds in films, none of them a sulphide or selenide, our second DFT code agreed in r²SCAN+rVV10 to about 0.01 eV (1 to 2%). So did a 2×2×2 mesh, but for In₂O₃ and silicon's Si–Si, where it was 0.05 to 0.08 eV higher (3 to 13%). The search can miss the molecule's lowest pose near a bond, which leaves a barrier too low. The rest is by the learned potential. In a cell twice as wide, tops moved by 0.05 eV on average (3%) and products by 0.08 eV (13%), mostly down. The choice of random bonds leaves a typical value unsure by about 0.2 eV (11% of a top, and 27% of an energy of reaction), and a lowest value depends on these cells' few most strained bonds. The search is less sure in a film with a metal. In three of six such cases, twice the effort found a top or products 0.3 to 0.4 eV lower (about half the lowest values' mean size). It moved medians by up to 0.4 eV (45% of their mean size) for H₂O, and by up to 1.9 eV (160%) for HBr in Al₂O₃, so a large molecule's typical values in a dense film mean little.", "definitions": "The molecule H–Y splits across one of the film's bonds M–X, to give M–Y and X–H. Here M is La, X is O, and Y is the molecule's N. At a metal, Y usually ends among several cations, of which M is only one and needn't be the nearest, so a film's different bonds can give much the same products. Energies over the free gas include the strain of making room in a cell of fixed volume, which a surface would spare, and which can outweigh the bonds' own energies in a dense film or for a large molecule. The molecule reacts alone, inside the film. A second molecule, a surface, a charge or a radical can lower the barrier greatly. Other reactions, as where H goes to an atom that isn't bonded to M, weren't searched, and may be easier or end lower. These products too may lie lower once they have moved further apart. The top is the path's highest saddle, and the barrier counts from the lowest minimum found before it, which is usually the intact molecule near the bond or bound to M. Its way through the film to that minimum isn't included, and may be the slower step. The potential also proposed other forms of the molecule and of the products near the path's two ends, and the ways between those and the path weren't followed. The energy of reaction is that of the products' lowest form found. Where the film relaxed lower once the gas was taken away, energies count from that. Rates are for one bond, by harmonic transition-state theory, with no tunnelling or back reaction. Only the molecule, M, X and X's own H vibrate, none more softly than 60 cm⁻¹. A prefactor goes with the barrier as given, and so holds the zero-point term. The rate at 1 bar is the rate once there times the chance that a molecule is there, in equilibrium with an ideal gas, and free energies have each gas at 1 bar. The film needn't last at these temperatures.", "search": "The cells have 413 such bonds. The potential searched 24 at random, and 24 more whose tops or products were their cell's lowest in a quicker look at the rest. At the random ones it found a saddle at 22 and products that didn't last at 2. Those counts aren't DFT's. At each bond with a barrier the potential then tried eight more poses of the intact molecule, and any in which the film had moved far or settled was passed over. DFT relaxed the lowest if it looked likely to add at least 0.08 eV and a tenth to the barrier, beyond any lasting change of the film at the path's start. ", "summary_eV": {"the lowest top over the free gas": {"r²SCAN+rVV10": -0.47, "r²SCAN": -0.16, "rev-vdW-DF2": -0.26, "PBE0-D3(BJ)": -0.56, "note": "M and X stay bonded."}, "the barrier at the bond with the lowest top": {"r²SCAN+rVV10": 0.44, "r²SCAN": 0.44, "rev-vdW-DF2": 0.46, "PBE0-D3(BJ)": 0.45, "note": "M and X stay bonded."}, "the lowest energy of reaction": {"r²SCAN+rVV10": -0.8, "r²SCAN": -0.48, "rev-vdW-DF2": -0.53, "PBE0-D3(BJ)": -0.88, "note": "M and X stay bonded."}, "a typical top over the free gas": {"r²SCAN+rVV10": 1.81, "r²SCAN": 2.14, "rev-vdW-DF2": 1.95, "PBE0-D3(BJ)": 1.82, "note": "It's over 3 bonds. M and X stay bonded at 1 of them. A doubt at one of them: The path's own end is only 0.01 eV under its top, so the way on to the products' lowest form may pass higher. A doubt at one of them: The path's own end is only 0.20 eV under its top, so the way on to the products' lowest form may pass higher."}, "a typical barrier": {"note": "None is given at a metal, where it would mostly measure dragging a bound molecule from another cation to a crowded bond."}, "a typical energy of reaction": {"r²SCAN+rVV10": 1.38, "r²SCAN": 1.71, "rev-vdW-DF2": 1.53, "PBE0-D3(BJ)": 1.37, "note": "It's over 3 bonds. M and X stay bonded at 1 of them."}}, "methods_agree_on": {"the sign of the lowest energy of reaction": true, "the sign of a typical energy of reaction": true, "the order of the bonds' tops": false, "the order of their energies of reaction": true}, "bonds": [{"cell": 1, "atoms_M_and_X": [30, 44], "chosen_for": "being typical", "outcome": "The path has one saddle. The barrier counts from another minimum of the molecule's, which lies 0.03 eV under the path's start. The products' lowest form is 0.22 eV under the path's own end. M and X stay bonded in the products.", "over_the_free_gas_and_the_bare_film_eV": {"before the top": {"r²SCAN+rVV10": 1.72, "r²SCAN": 2.05, "rev-vdW-DF2": 1.82, "PBE0-D3(BJ)": 1.68}, "top": {"r²SCAN+rVV10": 1.9, "r²SCAN": 2.21, "rev-vdW-DF2": 2.07, "PBE0-D3(BJ)": 1.83}, "products": {"r²SCAN+rVV10": 1.65, "r²SCAN": 1.97, "rev-vdW-DF2": 1.82, "PBE0-D3(BJ)": 1.58}}, "barrier_eV": {"r²SCAN+rVV10": 0.18, "r²SCAN": 0.17, "rev-vdW-DF2": 0.25, "PBE0-D3(BJ)": 0.15}, "r²SCAN+rVV10": {"zero-point_energies_to_add_eV": {"before the top": 0.12, "top": 0.03, "products": 0.09}, "top's_imaginary_wavenumber_with_the_rest_of_the_film_held_per_cm": 83, "bare_film": {"M's_neighbours_Å": "O 2.31, O 2.34, O 2.45, O 2.48, O 2.51, O 2.71", "X's_neighbours_Å": "Al 1.78, La 2.45, La 2.57, La 2.64", "angles_at_X_from_M_degrees": [99, 112, 121], "distances_Å": {"M–X": 2.45}, "Bader_charges": {"M": 2.16, "X": -1.53}, "gap_at_Γ_eV": {"r²SCAN+rVV10": 3.95, "PBE0-D3(BJ)": 5.87}}, "before the top": {"distances_Å": {"M–X": 2.52, "M–Y": 2.58, "Y–H": 1.03, "X–H": 2.56}, "Bader_charges": {"M": 2.15, "X": -1.52, "Y": -1.43, "H": 0.38}, "Y's_neighbours_Å": "H 1.03, H 1.06, H 1.06, La 2.58, La 2.73, La 2.91, La 3.10", "other_bonds_changed": {"made": {"La–N(Y)": 2}, "parted": {"La–O": 1}}, "gap_at_Γ_eV": {"r²SCAN+rVV10": 3.96, "PBE0-D3(BJ)": 5.91}}, "top": {"distances_Å": {"M–X": 2.7, "M–Y": 2.57, "Y–H": 1.34, "X–H": 1.13}, "Bader_charges": {"M": 2.16, "X": -1.47, "Y": -1.51, "H": 0.54}, "other_bonds_changed": {"made": {"La–N(Y)": 2}, "parted": {"La–O": 2}}, "gap_at_Γ_eV": {"r²SCAN+rVV10": 3.94, "PBE0-D3(BJ)": 5.88}}, "products": {"distances_Å": {"M–X": 2.56, "M–Y": 2.52, "Y–H": 3.64, "X–H": 1.0}, "Bader_charges": {"M": 2.16, "X": -1.45, "Y": -1.48, "H": 0.61}, "Y's_neighbours_Å": "H 1.02, H 1.03, La 2.52, La 2.52, La 2.79, La 2.87", "other_bonds_changed": {"made": {"La–O": 1, "La–N(Y)": 3}, "parted": {"La–O": 2, "La–O(X)": 1}}, "gap_at_Γ_eV": {"r²SCAN+rVV10": 3.93, "PBE0-D3(BJ)": 5.87}}, "atoms_about_M_at_the_top_Å": "La(M) 0.00 0.00 0.00; O 1.91 -0.93 0.89; O 1.11 2.05 0.10; H(H) -1.83 1.45 -0.55; O 1.35 0.11 -2.13; O -1.80 -1.81 0.16; N(Y) -1.94 0.60 -1.58; O -0.61 -0.56 2.54; O(X) -1.79 1.96 0.46; H -2.76 0.07 -1.26; H -2.13 0.70 -2.59; O -0.18 2.63 -2.82; Al -3.45 1.51 1.03; La -0.14 3.96 0.65; La -2.73 -1.86 -3.00; O -4.15 -1.20 -1.35; La -2.59 3.11 -2.15; O -3.31 2.04 2.71; O -2.37 0.44 -4.16; O -4.35 2.17 -0.32", "rates": {"25 °C": {"log10_prefactor_per_s": 14.2, "log10_rate_once_there_per_s": 11.1, "log10_rate_at_1_bar_per_s": -27.9, "its_range_over_the_methods": [-33.2, -26.7], "free_energy_of_reaction_eV": 2.21}, "400 °C": {"log10_prefactor_per_s": 13.4, "log10_rate_once_there_per_s": 12.1, "log10_rate_at_1_bar_per_s": -10.2, "its_range_over_the_methods": [-12.5, -9.7], "free_energy_of_reaction_eV": 2.85}, "900 °C": {"log10_prefactor_per_s": 13.2, "log10_rate_once_there_per_s": 12.5, "log10_rate_at_1_bar_per_s": -4.0, "its_range_over_the_methods": [-5.4, -3.7], "free_energy_of_reaction_eV": 3.67}}}, "doubts": ["Some of these results are doubtful; see the notes after them."], "notes_on_the_results": {"doubts": ["The path's own end is only 0.01 eV under its top, so the way on to the products' lowest form may pass higher."]}}, {"cell": 3, "atoms_M_and_X": [23, 47], "chosen_for": "a low top", "outcome": "The path has one saddle. M and X stay bonded in the products.", "over_the_free_gas_and_the_bare_film_eV": {"before the top": {"r²SCAN+rVV10": -0.92, "r²SCAN": -0.61, "rev-vdW-DF2": -0.72, "PBE0-D3(BJ)": -1.0}, "top": {"r²SCAN+rVV10": -0.37, "r²SCAN": -0.06, "rev-vdW-DF2": -0.16, "PBE0-D3(BJ)": -0.44}, "products": {"r²SCAN+rVV10": -0.49, "r²SCAN": -0.18, "rev-vdW-DF2": -0.23, "PBE0-D3(BJ)": -0.62}}, "barrier_eV": {"r²SCAN+rVV10": 0.54, "r²SCAN": 0.54, "rev-vdW-DF2": 0.56, "PBE0-D3(BJ)": 0.56}, "r²SCAN+rVV10": {"zero-point_energies_to_add_eV": {"before the top": 0.17, "top": 0.02, "products": 0.1}, "top's_imaginary_wavenumber_with_the_rest_of_the_film_held_per_cm": 672, "bare_film": {"M's_neighbours_Å": "O 2.28, O 2.34, O 2.35, O 2.45, O 2.50, O 2.79", "X's_neighbours_Å": "La 2.25, La 2.28, La 2.34", "angles_at_X_from_M_degrees": [103, 114], "distances_Å": {"M–X": 2.28}, "Bader_charges": {"M": 2.12, "X": -1.34}, "gap_at_Γ_eV": {"r²SCAN+rVV10": 4.15, "PBE0-D3(BJ)": 6.04}}, "before the top": {"distances_Å": {"M–X": 2.31, "M–Y": 3.21, "Y–H": 1.03, "X–H": 1.94}, "Bader_charges": {"M": 2.11, "X": -1.34, "Y": -1.47, "H": 0.44}, "Y's_neighbours_Å": "H 1.03, H 1.03, H 1.04, Al 2.02, La 3.21", "other_bonds_changed": {"made": {"Al–N(Y)": 1}}, "gap_at_Γ_eV": {"r²SCAN+rVV10": 4.17, "PBE0-D3(BJ)": 6.07}}, "top": {"distances_Å": {"M–X": 2.43, "M–Y": 2.88, "Y–H": 1.42, "X–H": 1.15}, "Bader_charges": {"M": 2.13, "X": -1.36, "Y": -1.55, "H": 0.55}, "other_bonds_changed": {"made": {"Al–N(Y)": 1}}, "gap_at_Γ_eV": {"r²SCAN+rVV10": 4.14, "PBE0-D3(BJ)": 6.03}}, "products": {"distances_Å": {"M–X": 2.49, "M–Y": 2.65, "Y–H": 2.45, "X–H": 0.97}, "Bader_charges": {"M": 2.14, "X": -1.32, "Y": -1.58, "H": 0.59}, "Y's_neighbours_Å": "H 1.02, H 1.03, Al 1.94, La 2.65, La 3.13", "other_bonds_changed": {"made": {"Al–N(Y)": 1}}, "gap_at_Γ_eV": {"r²SCAN+rVV10": 4.12, "PBE0-D3(BJ)": 6.02}}, "atoms_about_M_at_the_top_Å": "La(M) 0.00 0.00 0.00; O -0.97 -1.87 -0.91; O 2.31 -0.20 -0.48; O 0.11 -1.75 1.59; H(H) -0.98 1.40 1.70; O(X) -0.01 1.04 2.19; O -0.92 1.64 -1.61; N(Y) -1.99 1.91 0.83; O -2.84 -0.57 1.43; Al -2.68 1.62 -0.99; H -1.87 2.94 0.88; H -2.83 1.74 1.38; La 0.75 -0.82 3.58; La 0.72 3.29 2.05; O -0.90 4.50 0.89; O -4.41 1.89 -0.29", "rates": {"25 °C": {"log10_prefactor_per_s": 15.2, "log10_rate_once_there_per_s": 6.0, "log10_rate_at_1_bar_per_s": 6.0, "its_range_over_the_methods": [5.3, 6.0], "free_energy_of_reaction_eV": 0.08}, "400 °C": {"log10_prefactor_per_s": 14.0, "log10_rate_once_there_per_s": 9.9, "log10_rate_at_1_bar_per_s": 6.9, "its_range_over_the_methods": [4.6, 7.4], "free_energy_of_reaction_eV": 0.72}, "900 °C": {"log10_prefactor_per_s": 13.6, "log10_rate_once_there_per_s": 11.3, "log10_rate_at_1_bar_per_s": 5.8, "its_range_over_the_methods": [4.5, 6.1], "free_energy_of_reaction_eV": 1.52}}}}, {"cell": 3, "atoms_M_and_X": [23, 103], "chosen_for": "a low top", "outcome": "The path has one saddle. M and X stay bonded in the products.", "over_the_free_gas_and_the_bare_film_eV": {"before the top": {"r²SCAN+rVV10": -0.92, "r²SCAN": -0.61, "rev-vdW-DF2": -0.72, "PBE0-D3(BJ)": -1.0}, "top": {"r²SCAN+rVV10": -0.47, "r²SCAN": -0.16, "rev-vdW-DF2": -0.26, "PBE0-D3(BJ)": -0.56}, "products": {"r²SCAN+rVV10": -0.51, "r²SCAN": -0.2, "rev-vdW-DF2": -0.27, "PBE0-D3(BJ)": -0.63}}, "barrier_eV": {"r²SCAN+rVV10": 0.44, "r²SCAN": 0.44, "rev-vdW-DF2": 0.46, "PBE0-D3(BJ)": 0.45}, "r²SCAN+rVV10": {"zero-point_energies_to_add_eV": {"before the top": 0.17, "top": 0.01, "products": 0.1}, "top's_imaginary_wavenumber_with_the_rest_of_the_film_held_per_cm": 393, "bare_film": {"M's_neighbours_Å": "O 2.28, O 2.34, O 2.35, O 2.45, O 2.50, O 2.79", "X's_neighbours_Å": "La 2.26, La 2.37, La 2.51, La 2.79", "angles_at_X_from_M_degrees": [87, 127, 130], "distances_Å": {"M–X": 2.79}, "Bader_charges": {"M": 2.12, "X": -1.36}, "gap_at_Γ_eV": {"r²SCAN+rVV10": 4.15, "PBE0-D3(BJ)": 6.04}}, "before the top": {"distances_Å": {"M–X": 3.11, "M–Y": 3.21, "Y–H": 1.03, "X–H": 2.46}, "Bader_charges": {"M": 2.11, "X": -1.34, "Y": -1.47, "H": 0.44}, "Y's_neighbours_Å": "H 1.03, H 1.03, H 1.04, Al 2.02, La 3.21", "other_bonds_changed": {"made": {"Al–N(Y)": 1}}, "gap_at_Γ_eV": {"r²SCAN+rVV10": 4.17, "PBE0-D3(BJ)": 6.07}}, "top": {"distances_Å": {"M–X": 2.92, "M–Y": 2.95, "Y–H": 1.33, "X–H": 1.16}, "Bader_charges": {"M": 2.12, "X": -1.37, "Y": -1.54, "H": 0.57}, "other_bonds_changed": {"made": {"Al–N(Y)": 1}}, "gap_at_Γ_eV": {"r²SCAN+rVV10": 4.24, "PBE0-D3(BJ)": 6.13}}, "products": {"distances_Å": {"M–X": 2.95, "M–Y": 2.88, "Y–H": 1.54, "X–H": 1.02}, "Bader_charges": {"M": 2.12, "X": -1.39, "Y": -1.6, "H": 0.62}, "Y's_neighbours_Å": "H 1.03, H 1.03, Al 1.91, La 2.88", "other_bonds_changed": {"made": {"Al–N(Y)": 1}}, "gap_at_Γ_eV": {"r²SCAN+rVV10": 4.2, "PBE0-D3(BJ)": 6.09}}, "atoms_about_M_at_the_top_Å": "La(M) 0.00 0.00 0.00; O 0.44 0.92 2.05; O -0.96 -1.89 -1.01; O 0.13 -1.86 1.49; O 2.31 -0.29 -0.58; O -0.95 1.58 -1.72; H(H) -2.28 0.64 1.10; O(X) -2.58 -0.46 1.29; N(Y) -2.19 1.88 0.62; H -1.53 2.64 0.77; Al -2.73 1.58 -1.20; La -2.04 -2.77 1.29; H -3.02 2.21 1.11; O -3.50 -2.44 -0.58; O -0.88 4.36 0.81; La -3.32 -0.23 3.47; O -4.50 1.80 -0.50; La -4.83 -0.69 -0.04", "rates": {"25 °C": {"log10_prefactor_per_s": 15.4, "log10_rate_once_there_per_s": 7.9, "log10_rate_at_1_bar_per_s": 7.9, "its_range_over_the_methods": [7.3, 7.9], "free_energy_of_reaction_eV": 0.06}, "400 °C": {"log10_prefactor_per_s": 14.2, "log10_rate_once_there_per_s": 10.8, "log10_rate_at_1_bar_per_s": 7.9, "its_range_over_the_methods": [5.5, 8.5], "free_energy_of_reaction_eV": 0.73}, "900 °C": {"log10_prefactor_per_s": 13.8, "log10_rate_once_there_per_s": 11.9, "log10_rate_at_1_bar_per_s": 6.5, "its_range_over_the_methods": [5.2, 6.8], "free_energy_of_reaction_eV": 1.58}}}}, {"cell": 3, "atoms_M_and_X": [26, 52], "chosen_for": "low products", "outcome": "The path has one saddle. The molecule rests on another atom than M, and the barrier includes its move from there, where it may split more easily. The products' lowest form is 0.24 eV under the path's own end. M and X stay bonded in the products.", "over_the_free_gas_and_the_bare_film_eV": {"before the top": {"r²SCAN+rVV10": -0.92, "r²SCAN": -0.61, "rev-vdW-DF2": -0.72, "PBE0-D3(BJ)": -1.0}, "top": {"r²SCAN+rVV10": 0.87, "r²SCAN": 1.18, "rev-vdW-DF2": 1.07, "PBE0-D3(BJ)": 0.87}, "products": {"r²SCAN+rVV10": -0.8, "r²SCAN": -0.48, "rev-vdW-DF2": -0.53, "PBE0-D3(BJ)": -0.88}}, "barrier_eV": {"r²SCAN+rVV10": 1.78, "r²SCAN": 1.79, "rev-vdW-DF2": 1.8, "PBE0-D3(BJ)": 1.87}, "r²SCAN+rVV10": {"zero-point_energies_to_add_eV": {"before the top": 0.16, "top": 0.02, "products": 0.1}, "top's_imaginary_wavenumber_with_the_rest_of_the_film_held_per_cm": 1349, "bare_film": {"M's_neighbours_Å": "O 2.25, O 2.34, O 2.37, O 2.42, O 2.61, O 2.89", "X's_neighbours_Å": "La 2.34, La 2.37, La 2.70, La 2.86", "angles_at_X_from_M_degrees": [96, 115, 138], "distances_Å": {"M–X": 2.37}, "Bader_charges": {"M": 2.11, "X": -1.38}, "gap_at_Γ_eV": {"r²SCAN+rVV10": 4.15, "PBE0-D3(BJ)": 6.04}}, "before the top": {"distances_Å": {"M–X": 2.34, "M–Y": 3.42, "Y–H": 1.03, "X–H": 3.94}, "Bader_charges": {"M": 2.11, "X": -1.38, "Y": -1.47, "H": 0.44}, "Y's_neighbours_Å": "H 1.03, H 1.03, H 1.04, Al 2.02, La 3.21", "other_bonds_changed": {"made": {"Al–N(Y)": 1}}, "gap_at_Γ_eV": {"r²SCAN+rVV10": 4.17, "PBE0-D3(BJ)": 6.07}}, "top": {"distances_Å": {"M–X": 2.39, "M–Y": 2.94, "Y–H": 1.36, "X–H": 1.28}, "Bader_charges": {"M": 2.13, "X": -1.34, "Y": -1.52, "H": 0.47}, "other_bonds_changed": {"made": {"Al–N(Y)": 1, "La–O(X)": 1, "La–N(Y)": 1}, "parted": {"La–O(X)": 2}}, "gap_at_Γ_eV": {"r²SCAN+rVV10": 4.06, "PBE0-D3(BJ)": 5.94}}, "products": {"distances_Å": {"M–X": 2.64, "M–Y": 2.91, "Y–H": 4.4, "X–H": 0.98}, "Bader_charges": {"M": 2.14, "X": -1.36, "Y": -1.56, "H": 0.59}, "Y's_neighbours_Å": "H 1.02, H 1.03, Al 1.94, La 2.68, La 2.91", "other_bonds_changed": {"made": {"Al–N(Y)": 1, "La–N(Y)": 1}, "parted": {"La–O(X)": 1}}, "gap_at_Γ_eV": {"r²SCAN+rVV10": 4.06, "PBE0-D3(BJ)": 5.95}}, "atoms_about_M_at_the_top_Å": "La(M) 0.00 0.00 0.00; O -0.13 -2.27 0.02; H(H) -0.83 -0.78 -2.05; O -1.23 1.44 -1.42; O(X) 0.41 -0.54 -2.29; O 2.17 -0.51 1.09; O 0.83 2.04 1.40; O -0.38 -0.57 2.54; H -2.56 -0.17 -1.40; N(Y) -2.13 -1.04 -1.74; H -2.39 -1.78 -1.08; La -0.27 -3.07 -2.18; La -0.92 1.11 -3.69; O -1.37 -1.75 -4.05; O -3.05 -3.60 -0.95; Al -3.05 -1.60 -3.40; O -4.73 -1.29 -2.58", "rates": {"25 °C": {"log10_prefactor_per_s": 15.2, "log10_rate_once_there_per_s": -15.0, "log10_rate_at_1_bar_per_s": -15.0, "its_range_over_the_methods": [-16.5, -15.0], "free_energy_of_reaction_eV": -0.24}, "400 °C": {"log10_prefactor_per_s": 14.0, "log10_rate_once_there_per_s": 0.6, "log10_rate_at_1_bar_per_s": -2.3, "its_range_over_the_methods": [-4.7, -2.3], "free_energy_of_reaction_eV": 0.39}, "900 °C": {"log10_prefactor_per_s": 13.7, "log10_rate_once_there_per_s": 6.0, "log10_rate_at_1_bar_per_s": 0.6, "its_range_over_the_methods": [-0.7, 0.6], "free_energy_of_reaction_eV": 1.17}}}}, {"cell": 3, "atoms_M_and_X": [36, 99], "chosen_for": "being typical", "outcome": "The path has one saddle.", "over_the_free_gas_and_the_bare_film_eV": {"before the top": {"r²SCAN+rVV10": 1.45, "r²SCAN": 1.78, "rev-vdW-DF2": 1.56, "PBE0-D3(BJ)": 1.42}, "top": {"r²SCAN+rVV10": 1.69, "r²SCAN": 2.02, "rev-vdW-DF2": 1.82, "PBE0-D3(BJ)": 1.66}, "products": {"r²SCAN+rVV10": 1.21, "r²SCAN": 1.56, "rev-vdW-DF2": 1.29, "PBE0-D3(BJ)": 1.23}}, "barrier_eV": {"r²SCAN+rVV10": 0.24, "r²SCAN": 0.24, "rev-vdW-DF2": 0.27, "PBE0-D3(BJ)": 0.24}, "r²SCAN+rVV10": {"zero-point_energies_to_add_eV": {"before the top": 0.11, "top": 0.0, "products": 0.11}, "top's_imaginary_wavenumber_with_the_rest_of_the_film_held_per_cm": 325, "bare_film": {"M's_neighbours_Å": "O 2.33, O 2.40, O 2.52, O 2.53, O 2.54, O 2.61, O 2.96", "X's_neighbours_Å": "Al 1.76, La 2.33, La 2.47", "angles_at_X_from_M_degrees": [98, 131], "distances_Å": {"M–X": 2.33}, "Bader_charges": {"M": 2.15, "X": -1.52}, "gap_at_Γ_eV": {"r²SCAN+rVV10": 4.15, "PBE0-D3(BJ)": 6.04}}, "before the top": {"distances_Å": {"M–X": 2.41, "M–Y": 2.79, "Y–H": 1.02, "X–H": 1.78}, "Bader_charges": {"M": 2.13, "X": -1.52, "Y": -1.51, "H": 0.46}, "Y's_neighbours_Å": "H 1.02, H 1.04, H 1.05, La 2.61, La 2.79, La 3.17", "other_bonds_changed": {"made": {"Al–O": 1, "La(M)–O": 1, "La–N(Y)": 1}, "parted": {"Al–O": 1, "La(M)–O": 1, "La–O": 1}}, "gap_at_Γ_eV": {"r²SCAN+rVV10": 4.27, "PBE0-D3(BJ)": 6.15}}, "top": {"distances_Å": {"M–X": 2.65, "M–Y": 2.66, "Y–H": 1.3, "X–H": 1.16}, "Bader_charges": {"M": 2.14, "X": -1.48, "Y": -1.51, "H": 0.55}, "other_bonds_changed": {"made": {"Al–O": 1, "La–N(Y)": 2, "La–O(X)": 1}, "parted": {"Al–O": 1, "La–O": 1}}, "gap_at_Γ_eV": {"r²SCAN+rVV10": 4.26, "PBE0-D3(BJ)": 6.14}}, "products": {"distances_Å": {"M–X": 3.47, "M–Y": 2.61, "Y–H": 2.57, "X–H": 0.98}, "Bader_charges": {"M": 2.13, "X": -1.46, "Y": -1.51, "H": 0.62}, "Y's_neighbours_Å": "H 1.02, H 1.03, La 2.48, La 2.61, La 2.66", "other_bonds_changed": {"made": {"Al–O": 1, "La–N(Y)": 2, "La–O": 2, "La–O(X)": 2}, "parted": {"Al–O": 1, "La–O(X)": 1, "La–O": 2}}, "gap_at_Γ_eV": {"r²SCAN+rVV10": 4.18, "PBE0-D3(BJ)": 6.06}}, "atoms_about_M_at_the_top_Å": "La(M) 0.00 0.00 0.00; O 1.07 -0.80 -2.00; H(H) 0.44 0.88 2.21; O -1.21 1.32 -1.68; O -1.29 -2.10 0.07; O 1.44 -1.67 1.24; O(X) 1.44 1.30 1.80; N(Y) -0.77 0.51 2.49; H -1.44 1.07 1.97; H -1.20 -0.44 2.48; O -2.76 0.32 0.26; O 1.64 1.90 -1.32; O -1.55 -1.89 2.89; La 0.93 -1.27 3.57; Al 1.06 2.91 2.50; O -0.64 3.22 2.67; La 3.64 2.23 0.39; O 1.93 3.84 1.30; La -2.01 1.61 4.51; O 1.77 2.90 4.11", "rates": {"25 °C": {"log10_prefactor_per_s": 14.5, "log10_rate_once_there_per_s": 10.5, "log10_rate_at_1_bar_per_s": -23.8, "its_range_over_the_methods": [-29.3, -23.4], "free_energy_of_reaction_eV": 1.79}, "400 °C": {"log10_prefactor_per_s": 13.6, "log10_rate_once_there_per_s": 11.8, "log10_rate_at_1_bar_per_s": -8.3, "its_range_over_the_methods": [-10.7, -8.1], "free_energy_of_reaction_eV": 2.43}, "900 °C": {"log10_prefactor_per_s": 13.4, "log10_rate_once_there_per_s": 12.4, "log10_rate_at_1_bar_per_s": -2.8, "its_range_over_the_methods": [-4.2, -2.7], "free_energy_of_reaction_eV": 3.25}}}}, {"cell": 3, "atoms_M_and_X": [39, 55], "chosen_for": "being typical", "outcome": "The path has one saddle. The barrier counts from another minimum of the molecule's, which lies 1.06 eV under the path's start. The products' lowest form is 0.35 eV under the path's own end.", "over_the_free_gas_and_the_bare_film_eV": {"before the top": {"r²SCAN+rVV10": -0.06, "r²SCAN": 0.24, "rev-vdW-DF2": 0.13, "PBE0-D3(BJ)": -0.2}, "top": {"r²SCAN+rVV10": 1.84, "r²SCAN": 2.18, "rev-vdW-DF2": 1.96, "PBE0-D3(BJ)": 1.97}, "products": {"r²SCAN+rVV10": 1.29, "r²SCAN": 1.61, "rev-vdW-DF2": 1.47, "PBE0-D3(BJ)": 1.29}}, "barrier_eV": {"r²SCAN+rVV10": 1.9, "r²SCAN": 1.94, "rev-vdW-DF2": 1.83, "PBE0-D3(BJ)": 2.17}, "r²SCAN+rVV10": {"zero-point_energies_to_add_eV": {"before the top": 0.12, "top": 0.02, "products": 0.09}, "top's_imaginary_wavenumber_with_the_rest_of_the_film_held_per_cm": 307, "bare_film": {"M's_neighbours_Å": "O 2.31, O 2.47, O 2.51, O 2.59, O 2.59, O 2.63, O 2.75", "X's_neighbours_Å": "Al 1.79, La 2.43, La 2.48, La 2.59", "angles_at_X_from_M_degrees": [92, 99, 102], "distances_Å": {"M–X": 2.59}, "Bader_charges": {"M": 2.17, "X": -1.5}, "gap_at_Γ_eV": {"r²SCAN+rVV10": 4.15, "PBE0-D3(BJ)": 6.04}}, "before the top": {"distances_Å": {"M–X": 2.57, "M–Y": 2.83, "Y–H": 1.03, "X–H": 4.53}, "Bader_charges": {"M": 2.17, "X": -1.5, "Y": -1.42, "H": 0.46}, "Y's_neighbours_Å": "H 1.03, H 1.04, H 1.04, La 2.69, La 2.83", "other_bonds_changed": {"made": {"La–N(Y)": 1}}, "gap_at_Γ_eV": {"r²SCAN+rVV10": 4.31, "PBE0-D3(BJ)": 6.18}}, "top": {"distances_Å": {"M–X": 2.9, "M–Y": 2.87, "Y–H": 1.46, "X–H": 1.13}, "Bader_charges": {"M": 2.14, "X": -1.46, "Y": -1.4, "H": 0.54}, "other_bonds_changed": {"made": {"Al–N(Y)": 1, "La–O": 3, "La(M)–O": 1}, "parted": {"La(M)–O": 1, "La–O": 1}}, "gap_at_Γ_eV": {"r²SCAN+rVV10": 4.15, "PBE0-D3(BJ)": 6.03}}, "products": {"distances_Å": {"M–X": 4.07, "M–Y": 2.57, "Y–H": 5.33, "X–H": 1.01}, "Bader_charges": {"M": 2.16, "X": -1.48, "Y": -1.5, "H": 0.64}, "Y's_neighbours_Å": "H 1.02, H 1.03, Al 2.00, La 2.57, La 3.20", "other_bonds_changed": {"made": {"Al–N(Y)": 1, "La–O": 3, "La(M)–O": 1}, "parted": {"La(M)–O": 2, "La–O": 2}}, "gap_at_Γ_eV": {"r²SCAN+rVV10": 4.15, "PBE0-D3(BJ)": 6.03}}, "atoms_about_M_at_the_top_Å": "La(M) 0.00 0.00 0.00; O -1.39 -0.80 1.59; O 0.45 0.89 2.11; O 0.96 2.19 -0.45; H(H) -1.56 -0.33 -1.94; H 0.41 0.29 -2.57; O -0.63 -2.49 -0.57; O 1.98 -1.79 0.07; N(Y) -0.40 -0.28 -2.83; O(X) -2.54 -0.30 -1.38; O -1.64 2.14 -2.12; O 1.41 -2.08 -2.56; H -0.86 0.35 -3.48; La -3.52 -0.98 1.04; Al -3.04 1.16 -2.37; La -2.53 -2.78 -2.01; Al 0.31 -1.74 -3.96; O 0.46 2.11 -4.33; O -1.44 -2.13 -4.30; O -3.10 0.54 -4.06; O 1.11 -0.63 -5.20", "rates": {"25 °C": {"log10_prefactor_per_s": 14.3, "log10_rate_once_there_per_s": -17.8, "log10_rate_at_1_bar_per_s": -26.6, "its_range_over_the_methods": [-32.4, -26.6], "free_energy_of_reaction_eV": 1.84}, "400 °C": {"log10_prefactor_per_s": 13.5, "log10_rate_once_there_per_s": -0.8, "log10_rate_at_1_bar_per_s": -9.4, "its_range_over_the_methods": [-12.0, -9.4], "free_energy_of_reaction_eV": 2.47}, "900 °C": {"log10_prefactor_per_s": 13.2, "log10_rate_once_there_per_s": 5.1, "log10_rate_at_1_bar_per_s": -3.4, "its_range_over_the_methods": [-4.9, -3.4], "free_energy_of_reaction_eV": 3.28}}}, "doubts": ["Some of these results are doubtful; see the notes after them."], "notes_on_the_results": {"doubts": ["The path's own end is only 0.20 eV under its top, so the way on to the products' lowest form may pass higher."]}}], "run_times": ["r²SCAN+rVV10 relaxation of the film alone, in VASP, 3 runs (105 atoms): 484 to 6,739 s each on 16 vCPUs (AMD EPYC, Intel Xeon).", "a search for the reaction's paths with the learned potential PET-MAD and D3(BJ), 3 runs (109 atoms): 3,935 to 4,710 s each on 8 vCPUs (AMD EPYC).", "r²SCAN+rVV10 search for the saddle and its two sides, in VASP, with the learned potential PET-MAD choosing the steps, 6 runs (109 atoms): 2,283 to 6,375 s each on 16 vCPUs (AMD EPYC, Intel Xeon).", "r²SCAN+rVV10 relaxation of the products, in VASP, with the learned potential PET-MAD choosing the steps, 6 runs (109 atoms): 344 to 3,433 s each on 16 vCPUs (AMD EPYC, Intel Xeon).", "r²SCAN+rVV10 relaxation of the film once the gas is taken out, in VASP, with the learned potential PET-MAD choosing the steps, 7 runs (105 atoms): 545 to 1,747 s each on 16 vCPUs (AMD EPYC, Intel Xeon).", "a search for the molecule's other poses with the learned potential PET-MAD and D3(BJ), 6 runs (109 atoms): 92 to 175 s each on 4 vCPUs (AMD EPYC).", "single points in r²SCAN+rVV10, then rev-vdW-DF2, then r²SCAN, then PBE0-D3(BJ), in VASP, 21 runs (4 to 109 atoms): 165 to 10,388 s each on 16 vCPUs (AMD EPYC, Intel Xeon).", "r²SCAN+rVV10 vibrations of the reacting atoms, by finite differences, in VASP, 24 runs (105 to 109 atoms): 1,440 to 6,956 s each on 16 vCPUs (AMD EPYC, Intel Xeon).", "r²SCAN+rVV10 single points with no spin, opposed spins and as a triplet, in VASP, 12 runs (109 atoms): 1,569 to 3,119 s each on 16 vCPUs (AMD EPYC, Intel Xeon).", "r²SCAN+rVV10 relaxation of the intact molecule, in VASP, with the learned potential PET-MAD choosing the steps (109 atoms): 516 s on 16 vCPUs (AMD EPYC).", "r²SCAN+rVV10 relaxation and vibrations of the free gas, in VASP (4 atoms): 650 s on 16 vCPUs (Intel Xeon)."]}